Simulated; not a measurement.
{"formula": "La3IrPt2Zn3", "space_group": "P-62m", "property": "electric field gradients and quadrupole couplings", "method": {"name": "r²SCAN", "program": "dft", "known_error": "In our tests on 74 crystals, 83 quadrupole couplings of various elements lay typically 10% from the measured ones, and within 25% four times in five, though small ones can be far off."}, "notes": ["Spin–orbit coupling is left out, which can move the gradients at and beside Ir and Pt. In our tests it moved some heavy elements' by next to nothing, and Bi's in Bi₂Se₃ by over half."], "caution": "Some of these results are doubtful; see the notes after them.", "structure": {"cell": {"a": 7.402, "c": 4.093}, "sites": [["La", "3f", 0.4086, 0, 0], ["Ir", "1a", 0, 0, 0], ["Pt", "2d", "1/3", "2/3", 0.5], ["Zn", "3g", 0.7743, 0, 0.5]], "relaxed_in": "r²SCAN", "starting_structure": "a calculated one from the Open Quantum Materials Database"}, "values": {"sites": null}, "ground_state": {"method": "r²SCAN", "program": "dft", "energy_above_hull_meV_per_atom": 10, "magnetic_order": "none"}, "notes_on_the_results": {"notes": ["The gradients are for atoms at rest. Vzz is the tensor's principal value of largest size, in 10²¹ V/m², and η its asymmetry. C_Q is the size of eQVzz/h, for ¹⁹¹Ir, which has spin 3/2 and Q = +816 mb (Stone, IAEA, INDC(NDS)-0833, 2021). None is given as a value, since a gradient at Ir didn't settle.", "The gradient at Ir didn't settle, since its Vzz of about −1.04 changes by 0.30 on a coarser mesh of k-points.", "Vzz at other sites: La +4.58, Pt +25.1, Zn +4.02.", "At another element's site that isn't called unsure, a coarser mesh of k-points may change the gradient by up to a quarter, or by 0.04 × 10²¹ V/m² where it is small."]}, "run_times": {"this_property": ["r²SCAN single point with electric field gradients (9 atoms, 2,420 k-points, 800 eV cutoff): 1.7 min on 16 vCPUs (AMD EPYC).", "r²SCAN single point with electric field gradients (9 atoms, 1,296 k-points, 800 eV cutoff): 3.1 min on 4 vCPUs (AMD EPYC).", "Together these used 40 vCPU-minutes."]}}